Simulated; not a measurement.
{"formula": "CrNiPd4", "space_group": "C2/m", "property": "magnetic ground state among collinear orders", "method": {"name": "r²SCAN", "program": "dft", "known_error": "On metals of V to Ni other than oxides and halides in our tests, it told rightly whether a magnet has a net moment or is an antiferromagnet in 82 of 96, made strong magnets' net moments 14% too large on average, and gave moments to 13 of 22 that have no magnetic order. Its competing phases and elements may have used any of our builds. Put on one zero, their energies agreed within 0.13 meV per atom in nine of ten, but about one magnetic run in fifty ended in another state."}, "notes": ["The moments are spins alone, and a site's is that within a sphere whose radius is about 0.4 of its atom's shortest bond.", "A label such as Pd1 counts that element's sites, in the structure's order.", "Moments that are too large can reverse the polarisation's sign, as they do in iron.", "r²SCAN puts the magnetic metals Cr, Fe and Co too low in energy beside many of their compounds, so one that has been made can seem unstable, most of all where that element is among its competing phases.", "In our tests r²SCAN made most magnetic metals' net moments too large, a few by over half. A weak moment can be several times too large, and even a large one may not be real."], "caution": "Some of these results are doubtful; see the notes after them.", "structure": {"cell": {"a": 8.852, "b": 3.674, "c": 5.529, "beta": 108.45}, "sites": [["Cr", "2a", 0, 0, 0], ["Ni", "2c", 0, 0, 0.5], ["Pd", "4i", 0.3397, 0, 0.6681], ["Pd", "4i", 0.3389, 0, 0.1724]], "relaxed_in": "r²SCAN", "starting_structure": "a calculated one from the Alexandria database"}, "values": {"magnetic_order": "ferrimagnetic", "kind_of_order_is_decided_in_this_method": true, "net_moment_μB_per_formula_unit": 1.36, "magnetisation_T": 0.19, "site_moments_μB": {"Cr": [3.18, -3.22], "Ni": 1.08, "Pd1": [0.13, 0.09], "Pd2": [0.12, 0.06]}, "spin_polarisation_at_fermi_level_percent": -24, "list_of_orders": [{"order": "the ground state's order (spins opposed in all of the Cr–Cr pairs at 3.66 Å, half at 4.79 Å and all at 5.51 Å)", "energy_meV_per_magnetic_atom": -58}, {"order": "spins opposed in all of the Cr–Cr pairs at 3.66 Å, half at 4.79 Å and none at 5.51 Å", "energy_meV_per_magnetic_atom": -50}, {"order": "spins opposed in none of the Cr–Cr pairs at 3.66 Å, all at 4.79 Å and all at 5.51 Å", "energy_meV_per_magnetic_atom": -43}, {"order": "spins opposed in half of the Cr–Cr pairs at 3.66 Å, 3/4 at 4.79 Å and none at 5.51 Å", "energy_meV_per_magnetic_atom": -39}, {"order": "parallel spins", "energy_meV_per_magnetic_atom": 0}]}, "ground_state": {"method": "r²SCAN", "program": "dft", "energy_above_hull_meV_per_atom": 51}, "notes_on_the_results": {"notes": ["By their coarse meshes of k-points, the list's energies can be several meV off.", "The polarisation is averaged over about 0.1 eV, and is negative since it favours the minority spin.", "Spins are opposed in half of the Cr–Ni pairs at 2.76 Å and in all of the Cr–Cr pairs at 3.67 Å.", "This is the lowest state found from nine collinear starts. The list's distances and energies, per Cr or Ni atom, are from rougher runs with fewer k-points, on the structure relaxed from parallel spins. With the two compared states relaxed and with the full k-points, this state lies 45 meV per Cr or Ni atom below the state whose large Cr spins are parallel. The list leaves out further states, from −24 up.", "By our own fit to the orders' energies, the couplings compete. So a non-collinear order, which this search leaves out, is likely to be lower.", "In its magnetic order, a distortion strains the crystal by up to 0.4% and shifts atoms by up to 0.02 Å, which is averaged out in the structure that is given."]}}